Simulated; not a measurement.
{"subject": "A substitution in water: the Si–O bond of CCCC(=O)OC[Si:1](OC)(OC)[O:2]C, attacked in water by H₃O⁺ (hydrolysis), with 3 further water molecules", "context": "The etchant is met in acid baths. Clusters and etchants are crossed systematically, so this needn't be a workable etch, and one step's rate isn't a film's etch rate.", "cluster_smiles": "CCCC(=O)OC[Si:1](OC)(OC)[O:2]C", "etchant_smiles": "[OH3+:3]", "numbered_atoms": "1 is the centre, 2 leaves it, and 3 or an atom like it attacks. Protons on N, O, S and halogens are free to move, so the names are of the starting forms.", "total_charge": 1, "method": {"search": "A learned potential (OrbMol-v2), with a correction for the solvent that we fitted to DFT, searched at random for the complexes, intermediates and saddles, with protons passing directly or by way of the other molecules. It kept only paths on which the named etchant breaks the named bond, though a water may bind the centre too, and which leave the cluster's other bonds whole. So an attack by another of the molecules, on another bond or on a capping group may be faster. Most of that search ran on a quicker network that we taught to copy the potential, which then refined the lowest. All structures are closed shells, so no path by way of radicals, or of the solid's own electrons and holes, was searched.", "structures_and_vibrations": "B3LYP-D4 in PySCF, in a C-PCM continuum of water with SMD's radii (but at least 2 Å for metals), then converged the lowest candidates, followed each saddle downhill to both its ends by relaxations in short steps, and gave the vibrations, by differences of its forces. Its basis is def2-SVP on H to F, and def2-TZVP on heavier atoms without the main groups' f functions, with diffuse functions on N, chalcogens and halogens. Every structure, vibration and energy here is from DFT or beyond. ", "energies": "Final energies are single points by PySCF, in the def2-TZVPD basis with density fitting, in SMD's continuum of water at 25 °C, with SMD18's radii for Br and I and at least 2 Å for each metal. Elements past Kr have def2's scalar-relativistic core potentials, and there is no other relativity, no spin–orbit coupling and no counterpoise correction. The second continuum is C-PCM, with 1.2 times the van der Waals radii (1.32 Å for H, and at least 2.4 Å for metals) and no surface tensions. The values in a vacuum are on the same structures. There most ions with two or more negative charges don't bind their last electrons, which only the basis holds in. CCSD(T) is a composite estimate of its basis limit in a vacuum, with ωB97M-V's solvation energy added: Hartree–Fock in quadruple zeta, MP2's correlation extrapolated from triple and quadruple zeta (both by PySCF), and Psi4's DLPNO-CCSD(T) less its local MP2 in triple zeta, with its normal cut-offs, but for a tight one on pairs and looser ones on triples. The bases are jun-cc-pV(n+d)Z for H, B to F and Al to Cl, cc-pwCVnZ for the d block, and aug-cc-pwCVnZ less its highest diffuse shell for the heavier p block, with core potentials from Cu on. The d block's outer cores and the heavier p block's d shells are correlated, and other cores are frozen. On 14 small reactions of ours, the local approximation was 0.014 eV (0.6% of their mean size) from canonical CCSD(T) on average, and at most 0.04 eV (3%), and bound every complex a little too weakly.", "charges_and_bond_orders": "Charges, Wiberg's bond orders (both in intrinsic atomic orbitals) and frontier levels are ωB97M-V's in SMD. Atoms are numbered by their lines in that point's own structure, and angles are in degrees.", "free_energies": "A free energy adds to each method's energy the zero-point and thermal terms of a rigid rotor and harmonic oscillator, with Grimme's free-rotor entropy for soft modes, at 1 mol/L. Each state is the lowest arrangement that was found for it, with no symmetry number or entropy of conformers, so values are for one bond. Changes of conformer and of hydrogen bonds, the moves of protons away from an intermediate's centre or within the reactants' and products' complexes, and a metal's uptake of water are all taken to be fast.", "barriers_and_rates": "The barrier is the largest rise in free energy along the path, from the separate reactants, their complex, or any intermediate that is reached before that rise's top. B3LYP-D4, with estimated thermal terms, judges which minima off the path are so reached. But where such a minimum seemed deep enough to raise the barrier, and its way in lay within about 30 kJ/mol of that top, ωB97M-V at 25 °C settles it for all methods. Every method's barrier is along the path that is lowest by ωB97M-V, which needn't be its own lowest. Rates are Eyring's, with no tunnelling or recrossing. The continuum is that of pure water at 25 °C at every temperature, which is a rough stand-in for a hot or concentrated bath, and its own entropy is counted in the energy. Bringing molecules together costs a gas's entropy here, so a barrier from the separate reactants probably grows too fast with temperature, by roughly 15 kJ/mol in 100 K, and these rates give no reliable activation energy."}, "known_errors": "These calculations missed their check against measurements, in every method. On 31 measured rates of molecules in water, ωB97M-V's barriers are 13 kJ/mol (17%) off on average, which is over a hundredfold in rate. It orders 49 of 53 clearly different pairs of molecules' rates rightly, but its differences are about as far off as the measured ones are large. Against 19 etch rates of Si, Ge and their compounds, each taken as one site's barrier, it's 27 kJ/mol (30%) off, and orders only 16 of 21 clear pairs rightly, so it doesn't predict selectivities. Its 22 activation energies are 30 kJ/mol (51%) too low on average. No molecule tested an oxidation, fluoride's attack on Si, or any bond of Si or Ge but Si–O, and nothing tested HfO₂, ZrO₂, a low-k film or any III–V compound but AlN. For Si–O bonds, ωB97M-V's barriers are 13 kJ/mol (19%) too high on average for four methylsiloxanes with H₃O⁺ and OH⁻, but 30 (30%) too low against six etch rates of silica. H₃O⁺ has to stay beside the bond, and one of its own few waters attacks, so its barrier is probably higher than in a bath. Water's own path also runs in such a bath, so a barrier above water's doesn't mean that this etchant slows the step. In our own tests, three new searches in place of the one, with an earlier and less thorough way of following them up, moved 102 barriers by 4 kJ/mol (6%) on average, 13 of them by over 10, and by at most 26. Converging and vibrating the structures again in a triple-zeta basis on every atom moved 21 smaller cases' barriers by 1.2 kJ/mol (1.4%) on average, and by at most 4. The forces leave out the grid's response. Adding it, on a finer grid, moved 34 structures' free energies by 0.3 kJ/mol on average (0.4% of a typical barrier), and by at most 3.", "separate_reactants": {"about": "The zero of every level is the cluster alone at 1 mol/L, and the etchant together with its waters at 1 mol/L, each in the continuum.", "cluster": {"centre": "Si8", "centre's_charge": 1.82, "centre's_neighbours": [{"atoms": "Si8–O13", "group": "O(C), which leaves", "length_ang": 1.632, "bond_order": 0.76, "charge": -0.76, "hydrogen_bonds_accepted": 0}, {"atoms": "Si8–C7", "group": "CH₂(O)", "length_ang": 1.876, "bond_order": 0.75, "charge": -0.5, "angle_from_the_leaving_atom": 104}, {"atoms": "Si8–O9", "group": "O(C)", "length_ang": 1.632, "bond_order": 0.75, "charge": -0.76, "hydrogen_bonds_accepted": 0, "angle_from_the_leaving_atom": 109}, {"atoms": "Si8–O11", "group": "O(C)", "length_ang": 1.636, "bond_order": 0.74, "charge": -0.76, "hydrogen_bonds_accepted": 0, "angle_from_the_leaving_atom": 113}], "highest_filled_eV": -10.258, "lowest_empty_eV": 0.985}, "etchant_with_its_waters": {"molecules": "H₃O⁺ + 3 H₂O", "highest_filled_eV": -12.24, "imaginary_modes_counted_as_real_per_cm": ["30i"]}}, "mechanism": "associative: the centre takes a new group, and the bond breaks afterwards", "lowest_path_found": [{"point": "the reactants' complex", "molecules": "SiC₈H₁₈O₅ + H₃O⁺ + 3 H₂O", "free_energy_at_25_C_kJ_per_mol": {"ωB97M-V": 20.6, "PBE0-D3(BJ)": 16.1, "r²SCAN-D4": 14.9, "LC-ωPBE-D3(BJ)": 22.6, "ωB97M-V in C-PCM": 21.6}, "energy_without_thermal_terms_by_ωB97M-V_kJ_per_mol": -54.5, "centre": "Si8", "centre's_charge": 1.8, "centre's_neighbours": [{"atoms": "Si8–O13", "group": "O(C), which leaves", "length_ang": 1.629, "bond_order": 0.76, "charge": -0.75, "hydrogen_bonds_accepted": 0}, {"atoms": "Si8–C7", "group": "CH₂(O)", "length_ang": 1.883, "bond_order": 0.77, "charge": -0.48, "angle_from_the_leaving_atom": 115}, {"atoms": "Si8–O9", "group": "O(C)", "length_ang": 1.649, "bond_order": 0.72, "charge": -0.72, "hydrogen_bonds_accepted": 1, "angle_from_the_leaving_atom": 111}, {"atoms": "Si8–O11", "group": "O(C)", "length_ang": 1.637, "bond_order": 0.73, "charge": -0.73, "hydrogen_bonds_accepted": 1, "angle_from_the_leaving_atom": 107}]}, {"point": "saddle 1", "what": "Between the two ends of its descents, Si8–O18 forms and H44 moves from O17 to O9.", "unstable_mode_per_cm": "171i", "that_mode_mostly_changes": ["O17–H44", "Si8–O18", "O9–H44"], "free_energy_at_25_C_kJ_per_mol": {"ωB97M-V": 59.3, "PBE0-D3(BJ)": 64.7, "r²SCAN-D4": 58.0, "LC-ωPBE-D3(BJ)": 63.8, "ωB97M-V in C-PCM": 59.7}, "energy_without_thermal_terms_by_ωB97M-V_kJ_per_mol": -10.1, "centre": "Si8", "centre's_charge": 1.75, "centre's_neighbours": [{"atoms": "Si8–O13", "group": "O(C), which leaves", "length_ang": 1.633, "bond_order": 0.76, "charge": -0.75, "hydrogen_bonds_accepted": 0}, {"atoms": "Si8–C7", "group": "CH₂(O)", "length_ang": 1.883, "bond_order": 0.79, "charge": -0.47, "angle_from_the_leaving_atom": 114}, {"atoms": "Si8–O9", "group": "OH(C)", "length_ang": 1.761, "bond_order": 0.52, "charge": -0.6, "hydrogen_bonds_accepted": 0, "angle_from_the_leaving_atom": 99}, {"atoms": "Si8–O11", "group": "O(C)", "length_ang": 1.623, "bond_order": 0.78, "charge": -0.74, "hydrogen_bonds_accepted": 0, "angle_from_the_leaving_atom": 118}, {"atoms": "Si8–O18", "group": "OH₂", "length_ang": 2.334, "bond_order": 0.19, "charge": -0.74, "hydrogen_bonds_accepted": 0, "angle_from_the_leaving_atom": 81}], "other_changing_bonds": [{"atoms": "O9–H44", "length_ang": 1.122, "bond_order": 0.49}, {"atoms": "O17–H44", "length_ang": 1.306, "bond_order": 0.33}]}, {"point": "intermediate 1", "what": "an adduct", "molecules": "SiC₈H₂₁O₆⁺ + 3 H₂O", "free_energy_at_25_C_kJ_per_mol": {"ωB97M-V": 55.7, "PBE0-D3(BJ)": 62.7, "r²SCAN-D4": 58.5, "LC-ωPBE-D3(BJ)": 59.6, "ωB97M-V in C-PCM": 57.5}, "energy_without_thermal_terms_by_ωB97M-V_kJ_per_mol": -24.9, "note": "It's the same molecule as intermediate 2, but for its conformer and any protons away from the centre, with a like group named as the one that leaves. So no saddle need be crossed between them.", "centre": "Si8", "centre's_charge": 1.74, "centre's_neighbours": [{"atoms": "Si8–O13", "group": "O(C), which leaves", "length_ang": 1.643, "bond_order": 0.74, "charge": -0.75, "hydrogen_bonds_accepted": 0}, {"atoms": "Si8–C7", "group": "CH₂(O)", "length_ang": 1.902, "bond_order": 0.75, "charge": -0.47, "angle_from_the_leaving_atom": 121}, {"atoms": "Si8–O9", "group": "OH(C)", "length_ang": 1.913, "bond_order": 0.39, "charge": -0.56, "hydrogen_bonds_accepted": 0, "angle_from_the_leaving_atom": 84}, {"atoms": "Si8–O11", "group": "O(C)", "length_ang": 1.647, "bond_order": 0.74, "charge": -0.75, "hydrogen_bonds_accepted": 0, "angle_from_the_leaving_atom": 119}, {"atoms": "Si8–O17", "group": "OH₂", "length_ang": 1.856, "bond_order": 0.44, "charge": -0.71, "hydrogen_bonds_accepted": 0, "angle_from_the_leaving_atom": 97}]}, {"point": "intermediate 2", "what": "an adduct", "molecules": "SiC₈H₂₁O₆⁺ + 3 H₂O", "free_energy_at_25_C_kJ_per_mol": {"ωB97M-V": 55.1, "PBE0-D3(BJ)": 62.1, "r²SCAN-D4": 57.9, "LC-ωPBE-D3(BJ)": 59.1, "ωB97M-V in C-PCM": 56.7}, "energy_without_thermal_terms_by_ωB97M-V_kJ_per_mol": -24.5, "note": "It's the same molecule as intermediate 1, but for its conformer and any protons away from the centre, with a like group named as the one that leaves. So no saddle need be crossed between them.", "centre": "Si8", "centre's_charge": 1.74, "centre's_neighbours": [{"atoms": "Si8–O13", "group": "OH(C), which leaves", "length_ang": 1.912, "bond_order": 0.39, "charge": -0.56, "hydrogen_bonds_accepted": 0}, {"atoms": "Si8–C7", "group": "CH₂(O)", "length_ang": 1.903, "bond_order": 0.75, "charge": -0.47, "angle_from_the_leaving_atom": 90}, {"atoms": "Si8–O9", "group": "O(C)", "length_ang": 1.647, "bond_order": 0.74, "charge": -0.75, "hydrogen_bonds_accepted": 0, "angle_from_the_leaving_atom": 93}, {"atoms": "Si8–O11", "group": "O(C)", "length_ang": 1.643, "bond_order": 0.74, "charge": -0.75, "hydrogen_bonds_accepted": 0, "angle_from_the_leaving_atom": 84}, {"atoms": "Si8–O15", "group": "OH₂", "length_ang": 1.855, "bond_order": 0.44, "charge": -0.71, "hydrogen_bonds_accepted": 0, "angle_from_the_leaving_atom": 179}]}, {"point": "saddle 2", "what": "Between the two ends of its descents, Si8–O13 breaks and H37 moves from O15 to O17.", "unstable_mode_per_cm": "85i", "that_mode_mostly_changes": ["Si8–O13"], "free_energy_at_25_C_kJ_per_mol": {"ωB97M-V": 66.6, "PBE0-D3(BJ)": 69.8, "r²SCAN-D4": 64.9, "LC-ωPBE-D3(BJ)": 71.8, "ωB97M-V in C-PCM": 68.3}, "energy_without_thermal_terms_by_ωB97M-V_kJ_per_mol": -12.1, "centre": "Si8", "centre's_charge": 1.77, "centre's_neighbours": [{"atoms": "Si8–O13", "group": "OH(C), which leaves", "length_ang": 2.425, "bond_order": 0.15, "charge": -0.57, "hydrogen_bonds_accepted": 0}, {"atoms": "Si8–C7", "group": "CH₂(O)", "length_ang": 1.885, "bond_order": 0.78, "charge": -0.46, "angle_from_the_leaving_atom": 82}, {"atoms": "Si8–O9", "group": "O(C)", "length_ang": 1.638, "bond_order": 0.73, "charge": -0.73, "hydrogen_bonds_accepted": 1, "angle_from_the_leaving_atom": 81}, {"atoms": "Si8–O11", "group": "O(C)", "length_ang": 1.621, "bond_order": 0.79, "charge": -0.74, "hydrogen_bonds_accepted": 0, "angle_from_the_leaving_atom": 77}, {"atoms": "Si8–O15", "group": "OH₂", "length_ang": 1.746, "bond_order": 0.56, "charge": -0.73, "hydrogen_bonds_accepted": 0, "angle_from_the_leaving_atom": 179}], "other_changing_bonds": [{"atoms": "O15–H37", "length_ang": 1.055, "bond_order": 0.59}, {"atoms": "O17–H37", "length_ang": 1.451, "bond_order": 0.23}]}, {"point": "the products' complex", "molecules": "SiC₇H₁₆O₅ + CH₄O + H₃O⁺ + 2 H₂O", "energy_without_thermal_terms_by_ωB97M-V_kJ_per_mol": -51.9, "centre": "Si8", "centre's_charge": 1.8, "centre's_neighbours": [{"atoms": "Si8–O13", "group": "OH(C), which leaves", "length_ang": 4.839, "bond_order": 0, "charge": -0.58, "hydrogen_bonds_accepted": 1}, {"atoms": "Si8–C7", "group": "CH₂(O)", "length_ang": 1.88, "bond_order": 0.77, "charge": -0.48}, {"atoms": "Si8–O9", "group": "O(C)", "length_ang": 1.645, "bond_order": 0.72, "charge": -0.73, "hydrogen_bonds_accepted": 1}, {"atoms": "Si8–O11", "group": "O(C)", "length_ang": 1.645, "bond_order": 0.71, "charge": -0.73, "hydrogen_bonds_accepted": 1}, {"atoms": "Si8–O15", "group": "OH", "length_ang": 1.638, "bond_order": 0.78, "charge": -0.9, "hydrogen_bonds_accepted": 0}]}], "barrier": {"range_over_the_methods_kJ_per_mol": 6.9, "that_range_as_percent_of_ωB97M-V's_barrier": 10, "by_ωB97M-V_it_runs": "from the separate reactants to saddle 2", "its_parts_by_ωB97M-V_kJ_per_mol": {"energy_in_a_vacuum": -84.5, "the_continuum": 72.5, "zero_point_energy": 13.7, "thermal_enthalpy": -6.1, "minus_T_times_entropy": 71.1}, "the_same_rise_by_the_structures'_B3LYP-D4_kJ_per_mol": 73.2}, "rates": [{"celsius": 25, "barrier_by_ωB97M-V_kJ_per_mol": 66.6, "log10_of_the_rate_per_second_with_1_mol_per_L_of_etchant": {"ωB97M-V": 1.1, "PBE0-D3(BJ)": 0.6, "r²SCAN-D4": 1.4, "LC-ωPBE-D3(BJ)": 0.2, "ωB97M-V in C-PCM": 0.8}, "log10_of_the_dilute_rate_constant_from_the_separate_reactants_by_ωB97M-V_L_per_mol_s": 1.1}, {"celsius": 80, "barrier_by_ωB97M-V_kJ_per_mol": 79.1, "log10_of_the_rate_per_second_with_1_mol_per_L_of_etchant": {"ωB97M-V": 1.2, "PBE0-D3(BJ)": 0.7, "r²SCAN-D4": 1.4, "LC-ωPBE-D3(BJ)": 0.4, "ωB97M-V in C-PCM": 0.9}}, {"celsius": 160, "barrier_by_ωB97M-V_kJ_per_mol": 96.9, "log10_of_the_rate_per_second_with_1_mol_per_L_of_etchant": {"ωB97M-V": 1.3, "PBE0-D3(BJ)": 0.9, "r²SCAN-D4": 1.5, "LC-ωPBE-D3(BJ)": 0.6, "ωB97M-V in C-PCM": 1.1}}], "net_reaction": {"about": "That bond's reaction with the neutral reagent, between separate molecules in the continuum with no explicit water, each at 1 mol/L but for water, which is pure. Against eight measured equilibria, ωB97M-V's net reactions are 28 kJ/mol (109%) too favourable for the four in which HF replaces a borate's OH, and 6 (47%) off on average for the rest.", "smiles": "CCCC(=O)OC[Si](OC)(OC)OC + O >> CCCC(=O)OC[Si](O)(OC)OC + CO", "free_energy_at_25_C_kJ_per_mol": {"ωB97M-V": -14.1, "PBE0-D3(BJ)": -13.3, "r²SCAN-D4": -15.6, "LC-ωPBE-D3(BJ)": -13.0, "CCSD(T)": -12.3, "ωB97M-V in C-PCM": -15.6}, "energy_without_thermal_terms_by_ωB97M-V_kJ_per_mol": -5.3}, "other_saddles_or_held_points": {"about": "These are the structures' own B3LYP-D4 energies, with no thermal terms, above the reactants' complex. None is on the paths above.", "list": [{"between": ["the reactants' complex", "intermediate 2"], "is_a_saddle": true, "energy_kJ_per_mol": 60.9, "changing_bonds_ang": ["Si–O 2.18", "O–H 1.31", "O–H 1.12"]}]}, "starts_in_the_search": 9243, "series": ["CCCC(=O)OC[Si:1](OC)(OC)[O:2]C with each etchant"], "structures_ang": {"the separate cluster": ["C 0.478 -1.510 2.478", "C -0.834 -2.207 2.120", "C -0.748 -3.051 0.838", "C -0.370 -2.247 -0.380", "O 0.620 -2.438 -1.067", "O -1.254 -1.277 -0.634", "C -1.018 -0.358 -1.732", "Si -0.227 1.219 -1.094", "O -1.171 1.971 0.004", "C -1.232 1.786 1.420", "O 1.200 0.933 -0.346", "C 2.408 0.461 -0.946", "O -0.083 2.164 -2.416", "C 0.464 3.486 -2.463", "H 1.292 -2.241 2.613", "H 0.378 -0.937 3.413", "H 0.788 -0.805 1.690", "H -1.141 -2.877 2.940", "H -1.639 -1.462 2.012", "H -0.002 -3.851 0.947", "H -1.725 -3.520 0.636", "H -0.415 -0.844 -2.511", "H -2.010 -0.139 -2.153", "H -0.229 1.848 1.868", "H -1.675 0.809 1.666", "H -1.864 2.582 1.840", "H 2.982 -0.087 -0.186", "H 3.007 1.313 -1.307", "H 2.205 -0.216 -1.791", "H -0.146 4.181 -1.864", "H 0.464 3.818 -3.510", "H 1.498 3.495 -2.083"], "the reactants' complex": ["C 0.314 1.116 -3.098", "C 1.159 -0.068 -3.567", "C 2.302 -0.443 -2.603", "C 1.783 -1.020 -1.315", "O 1.338 -2.148 -1.183", "O 1.816 -0.160 -0.288", "C 1.333 -0.616 1.002", "Si -0.480 -1.121 1.038", "O -1.049 -0.350 2.380", "C -2.368 -0.522 2.926", "O -1.306 -0.571 -0.263", "C -1.925 -1.309 -1.326", "O -0.759 -2.723 1.136", "C -0.183 -3.647 2.063", "O -0.023 3.209 0.946", "O 2.137 2.625 -0.321", "O 0.074 1.997 3.198", "O -1.966 2.082 -0.278", "H -0.481 1.342 -3.826", "H -0.168 0.912 -2.130", "H 0.932 2.021 -2.979", "H 1.616 0.163 -4.543", "H 0.520 -0.953 -3.726", "H 2.927 0.436 -2.389", "H 2.932 -1.217 -3.064", "H 1.966 -1.450 1.344", "H 1.505 0.235 1.672", "H -2.445 0.106 3.823", "H -2.535 -1.574 3.201", "H -3.130 -0.209 2.195", "H -2.757 -1.913 -0.936", "H -1.192 -1.963 -1.818", "H -2.309 -0.583 -2.054", "H -0.389 -3.342 3.102", "H -0.632 -4.633 1.883", "H 0.907 -3.715 1.917", "H 2.133 1.647 -0.396", "H 0.017 2.758 1.871", "H -0.799 2.770 0.428", "H 0.849 2.991 0.453", "H 2.933 2.841 0.190", "H -0.502 2.394 3.870", "H -0.331 1.122 2.980", "H -1.756 1.117 -0.308", "H -2.010 2.363 -1.206"], "saddle 1": ["C 5.090 -0.090 1.035", "C 3.632 0.313 0.825", "C 2.734 -0.159 1.975", "C 1.288 0.196 1.777", "O 0.877 1.288 1.401", "O 0.457 -0.803 2.058", "C -0.958 -0.584 1.852", "Si -1.458 -0.483 0.039", "O 0.067 -0.887 -0.743", "C 0.699 -2.184 -0.713", "O -1.608 0.923 -0.758", "C -2.092 2.206 -0.379", "O -2.356 -1.747 -0.473", "C -2.605 -2.091 -1.837", "O -5.336 0.275 -0.805", "O 1.597 2.759 -0.808", "O 1.190 0.613 -2.285", "O -3.458 0.017 1.135", "H 5.195 -1.186 1.102", "H 5.721 0.259 0.202", "H 5.491 0.341 1.967", "H 3.256 -0.110 -0.122", "H 3.556 1.408 0.730", "H 3.050 0.323 2.918", "H 2.819 -1.245 2.122", "H -1.268 0.324 2.387", "H -1.450 -1.444 2.322", "H 0.534 -2.690 -1.673", "H 0.266 -2.777 0.100", "H 1.771 -2.038 -0.531", "H -1.869 2.422 0.677", "H -1.593 2.956 -1.007", "H -3.179 2.269 -0.537", "H -1.687 -2.023 -2.443", "H -3.367 -1.425 -2.270", "H -2.975 -3.125 -1.866", "H -5.960 -0.468 -0.818", "H 1.451 2.324 0.062", "H -4.897 0.239 -1.670", "H -4.168 0.107 0.448", "H 2.526 3.037 -0.799", "H 1.374 1.472 -1.791", "H 0.601 0.843 -3.021", "H 0.559 -0.176 -1.459", "H -3.515 0.822 1.672"], "intermediate 1": ["C -2.366 1.950 -1.631", "C -2.814 0.605 -2.200", "C -1.813 -0.012 -3.198", "C -0.485 -0.314 -2.558", "O 0.534 0.345 -2.731", "O -0.544 -1.368 -1.752", "C 0.616 -1.732 -0.964", "Si 0.805 -0.708 0.628", "O -1.077 -0.860 0.937", "C -1.890 -2.044 0.972", "O 1.181 -1.458 2.045", "C 0.439 -1.490 3.259", "O 0.506 0.907 0.627", "C 1.399 2.012 0.595", "O -2.522 1.110 1.790", "O 3.232 0.321 -2.058", "O 2.630 -0.585 0.313", "O 4.235 0.226 2.208", "H -3.145 2.377 -0.979", "H -1.446 1.851 -1.034", "H -2.168 2.677 -2.436", "H -3.773 0.723 -2.730", "H -2.998 -0.110 -1.381", "H -2.225 -0.951 -3.598", "H -1.634 0.678 -4.035", "H 1.509 -1.687 -1.599", "H 0.455 -2.786 -0.701", "H -1.235 -2.922 0.938", "H -2.566 -2.051 0.106", "H -2.467 -2.056 1.906", "H -0.334 -2.272 3.232", "H 1.139 -1.716 4.076", "H -0.042 -0.521 3.464", "H 1.983 2.027 -0.337", "H 2.092 1.992 1.450", "H 0.797 2.930 0.649", "H -2.222 1.425 2.657", "H -2.446 1.880 1.204", "H -1.588 -0.046 1.254", "H 3.543 1.239 -2.056", "H 2.306 0.362 -2.388", "H 2.945 -0.205 -0.571", "H 3.238 -0.271 1.055", "H 3.852 0.982 2.683", "H 4.369 -0.453 2.890"], "intermediate 2": ["C 2.429 1.094 -2.214", "C 1.243 1.788 -2.881", "C 0.662 2.954 -2.057", "C 0.116 2.497 -0.731", "O 0.665 2.689 0.348", "O -1.024 1.829 -0.859", "C -1.633 1.223 0.307", "Si -0.866 -0.451 0.786", "O -1.845 -1.712 1.192", "C -1.976 -2.981 0.561", "O 0.759 -0.684 0.710", "C 1.735 -0.712 1.742", "O -0.827 -0.945 -1.061", "C -1.892 -0.919 -2.024", "O -0.925 0.048 2.572", "O 0.219 2.339 3.069", "O -0.564 -1.740 4.440", "O 1.177 -2.266 -2.031", "H 2.846 0.314 -2.872", "H 2.135 0.611 -1.268", "H 3.236 1.810 -1.989", "H 0.444 1.057 -3.089", "H 1.549 2.198 -3.857", "H -0.155 3.431 -2.619", "H 1.439 3.706 -1.860", "H -2.685 1.073 0.026", "H -1.619 1.943 1.133", "H -2.668 -2.931 -0.293", "H -1.004 -3.359 0.209", "H -2.381 -3.685 1.302", "H 1.800 0.256 2.260", "H 1.512 -1.497 2.482", "H 2.707 -0.931 1.277", "H -2.831 -0.692 -1.506", "H -1.687 -0.147 -2.778", "H -1.970 -1.905 -2.500", "H -0.791 -0.655 3.283", "H -0.465 0.907 2.850", "H -0.016 -1.436 -1.415", "H 0.421 2.557 2.131", "H 1.082 2.258 3.504", "H 0.090 -2.400 4.159", "H -1.368 -2.251 4.627", "H 1.953 -1.694 -2.143", "H 0.975 -2.590 -2.924"], "saddle 2": ["C 2.763 1.462 -2.285", "C 1.640 2.222 -2.990", "C 0.883 3.191 -2.066", "C 0.188 2.511 -0.916", "O 0.416 2.737 0.265", "O -0.720 1.626 -1.321", "C -1.474 0.888 -0.336", "Si -0.536 -0.535 0.468", "O -1.192 -2.035 0.427", "C -2.577 -2.343 0.650", "O 1.084 -0.543 0.409", "C 2.014 -0.274 1.464", "O -0.082 -1.106 -1.844", "C -1.136 -1.411 -2.760", "O -0.883 -0.155 2.137", "O -0.577 2.267 2.809", "O -0.485 -1.884 3.904", "O 0.254 -3.768 2.113", "H 3.297 0.806 -2.990", "H 2.371 0.828 -1.473", "H 3.497 2.156 -1.843", "H 0.925 1.513 -3.441", "H 2.052 2.814 -3.823", "H 0.109 3.724 -2.644", "H 1.567 3.938 -1.641", "H -2.343 0.492 -0.878", "H -1.847 1.581 0.431", "H -2.882 -2.048 1.666", "H -3.211 -1.828 -0.087", "H -2.699 -3.428 0.535", "H 1.842 0.722 1.896", "H 1.932 -1.032 2.257", "H 3.022 -0.310 1.032", "H -1.737 -0.517 -2.991", "H -0.727 -1.829 -3.693", "H -1.777 -2.161 -2.279", "H -0.736 -0.863 2.904", "H -0.762 0.815 2.488", "H 0.496 -0.434 -2.238", "H -0.218 2.589 1.951", "H 0.135 2.397 3.455", "H -1.305 -2.130 4.361", "H -0.222 -2.683 3.371", "H -0.143 -4.651 2.158", "H -0.219 -3.307 1.387"], "the products' complex": ["C 3.061 1.624 -0.636", "C 2.207 2.682 -1.333", "C 1.284 3.449 -0.377", "C 0.303 2.612 0.398", "O 0.097 2.708 1.597", "O -0.387 1.736 -0.348", "C -1.440 0.987 0.319", "Si -0.884 0.050 1.851", "O -1.734 -1.356 1.779", "C -1.741 -2.375 2.791", "O 0.718 -0.304 1.746", "C 1.771 0.006 2.670", "O -1.759 -1.250 -2.727", "C -1.720 -2.216 -3.785", "O -1.260 0.723 3.296", "O -2.769 -2.397 -0.550", "O 1.503 -1.790 -0.382", "O 0.439 -0.286 -2.130", "H 3.718 1.111 -1.356", "H 2.437 0.859 -0.151", "H 3.698 2.078 0.141", "H 1.611 2.225 -2.139", "H 2.855 3.426 -1.825", "H 0.681 4.179 -0.945", "H 1.868 4.013 0.365", "H -1.810 0.292 -0.444", "H -2.256 1.681 0.573", "H -2.173 -1.986 3.725", "H -2.356 -3.208 2.425", "H -0.718 -2.735 2.982", "H 1.867 1.094 2.792", "H 1.574 -0.459 3.648", "H 2.705 -0.395 2.257", "H -1.317 -1.720 -4.679", "H -1.072 -3.068 -3.519", "H -2.735 -2.581 -4.001", "H -0.923 1.617 3.463", "H -3.731 -2.299 -0.492", "H -0.516 -0.701 -2.391", "H -2.417 -1.989 0.276", "H -2.155 -1.662 -1.906", "H 1.088 -2.666 -0.345", "H 1.239 -1.332 0.454", "H 0.882 -0.927 -1.445", "H 0.268 0.553 -1.645"]}, "run_times": ["search by a learned potential (OrbMol-v2) plus a model of solvation (45 atoms): 929 s on 32 vCPUs (AMD EPYC).", "convergence of saddles, with the descents to their ends, by B3LYP-D4 in C-PCM water, in PySCF, 3 runs (45 atoms): 1,927 to 2,494 s each on 16 vCPUs (AMD EPYC).", "relaxation of the lowest candidates by B3LYP-D4 in C-PCM water, in PySCF, 6 runs (45 atoms): 391 to 1,685 s each on 16 vCPUs (AMD EPYC).", "vibrations by B3LYP-D4 in C-PCM water, in PySCF, 17 runs (32 to 45 atoms): 780 to 1,687 s each on 32 vCPUs (AMD EPYC, Intel Xeon).", "def2-TZVPD single points in PySCF, in four functionals in SMD water, and in ωB97M-V also in C-PCM and a vacuum, 9 runs (45 atoms): 930 to 1,472 s each on 16 vCPUs (AMD EPYC, Intel Xeon).", "search by a learned potential (OrbMol-v2) plus a model of solvation, 4 runs (13 to 32 atoms): 116 to 805 s each on 16 vCPUs (AMD EPYC, Intel Xeon).", "relaxation of the lowest candidates by B3LYP-D4 in C-PCM water, in PySCF, 2 runs (29 to 32 atoms): 463 to 568 s each on 8 vCPUs (AMD EPYC, Intel Xeon).", "relaxation of the lowest candidates by B3LYP-D4 in C-PCM water, in PySCF, 3 runs (3 to 13 atoms): 15 to 107 s each on 4 vCPUs (AMD EPYC).", "vibrations by B3LYP-D4 in C-PCM water, in PySCF, 3 runs (3 to 13 atoms): 7 to 149 s each on 4 vCPUs (AMD EPYC, Intel Xeon).", "search by a learned potential (OrbMol-v2) plus a model of solvation, 2 runs (3 to 6 atoms): 10 to 13 s each on 4 vCPUs (AMD EPYC).", "vibrations by B3LYP-D4 in C-PCM water, in PySCF (29 atoms): 1,097 s on 16 vCPUs (AMD EPYC).", "def2-TZVPD single points in PySCF, in four functionals in SMD water, and in ωB97M-V also in C-PCM and a vacuum, 2 runs (29 to 32 atoms): 589 to 842 s each on 8 vCPUs (AMD EPYC, Intel Xeon).", "def2-TZVPD single points in PySCF, in four functionals in SMD water, and in ωB97M-V also in C-PCM and a vacuum, 3 runs (3 to 13 atoms): 18 to 98 s each on 4 vCPUs (AMD EPYC)."]}